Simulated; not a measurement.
{"formula": "CaPbHgO4", "space_group": "P2/m", "property": "orbital make-up of the electronic states", "method": {"name": "r²SCAN, with Löwdin's projections of the states", "program": "our DFT code", "known_error": "In our tests on 61 crystals, our DFT code and VASP agreed within 0.05 eV on a centre and 1 point on a share nine times in ten, but another choice of orbitals often changes a share by 10 to 60% of itself, and typically moves a centre by 0.1 eV, or by 0.3 for an early metal's d and 0.7 for a metal's p."}, "notes": ["Our DFT code projects the states on free atoms' orbitals, made orthogonal by Löwdin's method, and our own script averages over energy, so counts and shares are approximate.", "A shell's centre is the mean energy of the middle 80% of its filled states, over all its element's atoms, and its marks are the means around their 10% and 90% points. Its count includes its share of the bonds, so a formally empty shell has one too.", "What a shell has below the lowest energy that is counted, as in the 2s bands of N, O and F, is left out, so its count can be short.", "Energies are from the valence-band top, and states are counted down to −12 eV, or −17 for Pb 6s and Hg 5d. A shell may have gaps between its marks, so its centre is a mean and needn't be a level. Weight in a distant band can pull a mark far out, and the centre too.", "The shares of the highest filled and the lowest empty state are means over any states that are degenerate with them. Those within 0.3 eV can differ, since a flatter band nearby can outweigh that state.", "The empty d shell of Ca is projected on for the shares, and not for the counts.", "The d shell of Ca is wide enough to take in part of the neighbours' states, so its weight in the filled states can be too high.", "These states are calculated without spin–orbit coupling, which would split Hg 5d and Pb 6p."], "caution": "Some of these results are doubtful; see the notes after them.", "structure": {"cell": {"a": 5.778, "b": 3.385, "c": 10.013, "beta": 90.55}, "sites": [["Ca", "2m", 0.0643, 0, 0.6817], ["Pb", "1b", 0, 0.5, 0], ["Pb", "1h", 0.5, 0.5, 0.5], ["Hg", "2m", 0.437, 0, 0.1775], ["O", "2m", 0.2291, 0, 0.9465], ["O", "2m", 0.2553, 0, 0.4617], ["O", "2n", 0.1431, 0.5, 0.1981], ["O", "2n", 0.3521, 0.5, 0.6963]], "relaxed_in": "r²SCAN", "starting_structure": "a calculated one, made by putting other elements into a structure from the Materials Project or the Crystallography Open Database and relaxing it with the learned potential PET-OMat"}, "values": {"filled_shells": {"Pb 6s": {"electrons_per_atom": 1.0, "centre_eV": -6.8, "lower_mark_eV": -7.5, "upper_mark_eV": -5.2}, "Pb 6p": {"electrons_per_atom": 0.9, "centre_eV": -3.16, "lower_mark_eV": -5.1, "upper_mark_eV": -1.9}, "Hg 5d": {"electrons_per_atom": 9.9, "centre_eV": -4.95, "lower_mark_eV": -5.6, "upper_mark_eV": -2.4}, "O 2p": {"electrons_per_atom": 5.1, "centre_eV": -1.89, "lower_mark_eV": -4.9, "upper_mark_eV": -0.4}}, "shares_within_0.3_eV_of_the_valence_band_top_percent": {"O 2p": 85, "Hg 5d": 11, "Ca 3d": 2, "the rest": 2}, "shares_within_0.3_eV_of_the_conduction_band_bottom_percent": {"O 2p": 35, "Pb 6s": 12, "Ca 3d": 1, "the rest": 51}, "shares_of_the_highest_filled_state_percent": {"O 2p": 85, "Hg 5d": 12, "the rest": 3}, "shares_of_the_lowest_empty_state_percent": {"O 2p": 29, "Pb 6s": 12, "Ca 3d": 1, "the rest": 57}}, "ground_state": {"method": "r²SCAN", "program": "our DFT code", "energy_above_hull_meV_per_atom": 37, "magnetic_order": "none"}, "notes_on_the_results": {"notes": ["The rest of the states lies in shells that aren't named, such as most elements' outer s, or in no orbital, as between the atoms. At the conduction-band bottom it is so large that the named shells are a poor description. Most metals' empty p shells aren't projected on, so their neighbours' counts and shares take in part of that weight.", "The remaining notes are on the crystal's structure and ground state.", "At its size, the gap in r²SCAN is typically 20 to 40% too narrow, by our tests, and can be under half the real one."]}, "run_times": {"this_property": ["Our DFT code, r²SCAN single point with density of states, 2 runs (14 atoms, 135 k-points, 960-point k-mesh for the density of states): 27 to 28 s each on 16 vCPUs (Intel Xeon).", "Of these, the runs added for the analysis of the shells (methods run: r²SCAN) used 7.2 vCPU-minutes.", "Of these, the runs added for the analysis of the band edges (methods run: r²SCAN) used 7.5 vCPU-minutes.", "A calculation may also rest on runs that weren't added for it."]}}